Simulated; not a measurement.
{"formula": "Ba3Al2(PO4)4", "space_group": "P-1", "property": "effective masses", "method": {"name": "r²SCAN without spin–orbit coupling or phonons, as the bare bands' conductivity masses, averaged over each edge's carriers at 300 K", "program": "The DFT code and BoltzTraP2 26.3.1", "known_error": "We have no test on bands as narrow as its holes', whose masses depend strongly on the functional, and whose real carriers often hop as small polarons, while in our tests the electrons' masses of 12 semiconductors were 8% off HSE06's."}, "notes": ["A carrier's mass is the harmonic mean over directions.", "The distance to the next band is the least at one k-point, among the states within 0.1 eV of the edge.", "A density-of-states mass gives the effective density of states at 300 K, and can lie under the conductivity mass where a band isn't parabolic.", "Values are capped at 50 mₑ. A heavier mass is only rough, and the interpolation's noise can make it far too light.", "Coordinates of k are in the reciprocal axes of the conventional cell.", "The remaining notes are on the crystal's structure and ground state.", "The gap in r²SCAN is typically 20 to 30% too narrow, by our tests."], "caution": "Some of these results are doubtful; see the notes after them.", "values": {"electron_mass_mₑ": 0.54, "electron_masses_by_direction_mₑ": {"at 15° from [11−1]": 0.52, "at 19° from [101]": 0.54, "at 3° from [011]": 0.57}, "electron_density_of_states_mass_mₑ": 0.53, "effective_density_of_conduction_states_at_300_K_per_cm3": 9.7e+18, "conduction_bottom_at": "Γ", "distance_to_the_next_conduction_band_eV": 0.79, "hole_mass_mₑ": 25, "hole_masses_by_direction_mₑ": {"at 15° from [111]": 14, "at 20° from [1−1−1]": 29, "at 22° from [01−1]": "over 50"}, "hole_density_of_states_mass_mₑ": 14, "effective_density_of_valence_states_at_300_K_per_cm3": 1.3e+21, "valence_top_at": "zone-boundary point k = (0, 0, 0.5)", "distance_to_the_next_valence_band_eV": 0.0}, "structure": {"cell": {"a": 8.916, "b": 9.372, "c": 9.73, "alpha": 108.01, "beta": 93.36, "gamma": 108.02}, "sites": [["Ba", "2i", 0.0093, 0.2561, 0.1026], ["Ba", "2i", 0.3686, 0.6742, 0.6449], ["Ba", "2i", 0.423, 0.1934, 0.9267], ["Al", "2i", 0.195, 0.727, 0.2771], ["Al", "2i", 0.2388, 0.225, 0.5251], ["P", "2i", 0.1496, 0.911, 0.5974], ["P", "2i", 0.1642, 0.4441, 0.8223], ["P", "2i", 0.2777, 0.0355, 0.1917], ["P", "2i", 0.3991, 0.543, 0.2941], ["O", "2i", 0.0182, 0.5701, 0.1874], ["O", "2i", 0.0298, 0.1283, 0.4317], ["O", "2i", 0.1731, 0.0609, 0.0784], ["O", "2i", 0.1914, 0.8636, 0.1912], ["O", "2i", 0.1895, 0.3827, 0.6604], ["O", "2i", 0.1977, 0.3445, 0.9078], ["O", "2i", 0.2008, 0.88, 0.7342], ["O", "2i", 0.2056, 0.8044, 0.4671], ["O", "2i", 0.2521, 0.4755, 0.3577], ["O", "2i", 0.2438, 0.0872, 0.6178], ["O", "2i", 0.2536, 0.6242, 0.8872], ["O", "2i", 0.3032, 0.1549, 0.3477], ["O", "2i", 0.3638, 0.6716, 0.2355], ["O", "2i", 0.4382, 0.4194, 0.1756], ["O", "2i", 0.4419, 0.049, 0.1478], ["O", "2i", 0.4548, 0.3625, 0.58]], "relaxed_in": "r²SCAN", "starting_structure": "a calculated one from the Open Quantum Materials Database"}, "ground_state": {"method": "r²SCAN", "program": "dft", "energy_above_hull_meV_per_atom": 0, "magnetic_order": "none"}, "notes_on_the_results": {"notes": ["Holes, whose edge lies at the zone-boundary point k = (0, 0, 0.5): 13.6 mₑ at 15° from [111], 28.8 at 20° from [1−1−1] and 84 at 22° from [01−1], with a harmonic mean of 25.0. Their density-of-states mass, with all bands and valleys, is 13.9 mₑ. At the edge's own wavevector, the next band lies 0.05 eV lower. Among the states within 0.1 eV of the edge, that vertical distance falls to zero.", "A check of the slopes at some points suggests that the interpolation makes the holes about 9% too heavy."]}, "run_times": {"this_property": ["r²SCAN single point with band energies, 5 runs (50 atoms, 18 k-points): from 36 s (bands at 50 k-points) to 4.2 min (bands at 203 k-points) on 16 vCPUs, summing to 10 min.", "BoltzTraP2, band interpolation and Boltzmann transport (50 atoms, 12 bands, 421 irreducible k-points): 6 s on 4 vCPUs (AMD EPYC).", "Together these used 2.7 vCPU-hours."]}}